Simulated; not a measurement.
{"formula": "Ti3Mn2Au", "space_group": "P4/mmm", "property": "magnetic moments under pressure", "method": {"name": "r²SCAN, from cells of slightly less and more volume with the shape and atoms relaxed, at 0 K", "program": "dft", "known_error": "In our tests of r²SCAN on three strongly magnetic metals, the net moment's fall with pressure was within 12% of the measured one in two of them, but three times too small in YFe₂, and in 29 crystals whose d ln m/d ln V was 1 or more, another meta-GGA found no magnetic order in half, and typically differed by a factor of two in the rest."}, "notes": ["r²SCAN can give V, Cr or Mn moments that are too large, or that the real metal lacks, and may then make it far too soft. In one test, on ten metals in which a third or more of the atoms were of those elements and had at least 1 μB, three bulk moduli were 24 to 43% below the measured ones, and the rest within 18%.", "The values leave out spin–orbit coupling.", "The remaining notes are on the crystal's structure and ground state.", "r²SCAN can give a metal moments that are too large, or that the real one lacks, and can choose the wrong order."], "caution": "Some of these results are doubtful; see the notes after them.", "values": {"log_moment_slope_with_log_volume": 2.34, "hydrostatic_bulk_modulus_GPa": 91.3}, "structure": {"cell": {"a": 3.036, "c": 10.021}, "sites": [["Ti", "1a", 0, 0, 0], ["Ti", "2g", 0, 0, 0.313], ["Mn", "2h", 0.5, 0.5, 0.1548], ["Au", "1d", 0.5, 0.5, 0.5]], "relaxed_in": "r²SCAN", "starting_structure": "a calculated one from the Open Quantum Materials Database"}, "ground_state": {"method": "r²SCAN", "program": "dft", "energy_above_hull_meV_per_atom": 42, "magnetic_order": "antiferromagnetic"}, "notes_on_the_results": {"notes": ["With 2% less and more volume (steps of 0.02 in ln V), and the shape and atoms relaxed, in the same magnetic order, the pressure changes by +1.82 and −1.83 GPa, which is a bulk modulus of 91.3 GPa. Each 1% of volume changes a by 0.35% and c by 0.29%.", "The integral of the spin density's size, which is 1.57 μB per atom, changes by −5.14% when squeezed and by +4.23% when stretched, so d ln m/d ln V is 2.34.", "Its elastic constants give a hydrostatic bulk modulus of 86.4 GPa instead, so the modulus and any slopes are rough."]}, "run_times": {"this_property": ["r²SCAN relaxation in a fixed cell, 7 runs (12 atoms, 512 k-points, spin-polarised): from 23 s (2 steps) to 40 s (3 steps) on 16 vCPUs (AMD EPYC), summing to 3.5 min."]}}